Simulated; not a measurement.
{"formula": "Mg3P2", "space_group": "Ia-3", "property": "relaxed structure and formation energy", "method": {"name": "r²SCAN", "program": "dft", "known_error": "On compounds other than oxides and halides in our tests, it missed measured formation enthalpies by 0.06 eV per atom and volumes by 1.6% on average. Its competing phases and elements may have used any of our builds. Put on one zero, their energies agreed within 0.13 meV per atom in nine of ten, but about one magnetic run in fifty ended in another state."}, "notes": ["A learned potential took the relaxation's first steps, and DFT finished it. No distortion of lower symmetry was looked for, except any that an order of spins or orbitals brings, so the crystal may be unstable against one.", "The hull is built from a list of measured and predicted phases of these elements, in the same method. Most of those were relaxed by a learned potential and then loosely by DFT, which in a few left the potential's cell as it was.", "A label such as P1 counts that element's sites, in the structure's order.", "The formation energy is relative to hcp Mg and black P (measured enthalpies usually start from red P or else from white P, which lies higher).", "The gap in r²SCAN is typically 20 to 30% too narrow, by our tests."], "structure": {"cell": {"a": 12.011}, "sites": [["Mg", "48e", 0.1038, 0.1362, 0.6299], ["P", "8a", 0, 0, 0], ["P", "24d", 0.2737, 0, 0.25]], "relaxed_in": "r²SCAN", "before_relaxation": {"source": "a measured one from the Crystallography Open Database", "space_group": "Ia-3", "cell": {"a": 12.01}, "sites": [["Mg", "48e", 0.105, 0.135, 0.63], ["P", "8a", 0, 0, 0], ["P", "24d", 0.275, 0, 0.25]]}}, "values": {"formation_energy_eV_per_atom": -0.824, "energy_above_hull_meV_per_atom": 0, "cohesive_energy_eV_per_atom": 3.2, "band_gap_eV": 1.97, "gap_is_direct": true, "least_direct_gap_eV": 1.97, "density_g_per_cm3": 2.07, "volume_Å3_per_atom": 21.66, "magnetic_order": "none", "dimensions_of_bonding": 3, "is_polar": false, "nearest_neighbours_Å": {"Mg–P": 2.53}, "neighbours": {"Mg": "4 P at 2.53 to 2.63 Å [MgP₄ tetrahedron, angles 102 to 121°]", "P1": "6 Mg at 2.58 Å", "P2": "6 Mg (2 at 2.53, 2 at 2.59 and 2 at 2.63 Å)"}, "shortest_distances_of_other_pairs_Å": {"Mg–Mg": 3.22}, "lowest_mixture_of_other_formulas": [{"formula": "Mg5P4", "space_group": "Pnma", "share_of_atoms": 0.9, "formation_energy_eV_per_atom": -0.68, "structure_is_by_analogy": true}, {"formula": "Mg", "share_of_atoms": 0.1}], "energy_above_that_mixture_meV_per_atom": -212}, "measured": ["Measured at an unlisted temperature: a = 12.010 Å (Zeitschrift für Physikalische Chemie, Abteilung B: Chemie der Elementarprozesse, Aufbau der Materie 22, 305, 1933; COD 1011360). Cells that old were often given in kX units, and so may be 0.2% too short. The relaxed volume is the same. In the measured cell, the relaxed fractional coordinates put every atom within 0.02 Å of its measured place.", "Measured: band gap 1.6 eV (approximate value).", "Measured: density 2.06 g/cm³ (anti-Mn2O3 type, 298 K).", "Measured: density 2.02 g/cm³.", "Measured: formation enthalpy -464.42 kJ/mol (298 K).", "Measured: volume 21.65 Å³/atom (diffraction)."], "notes_on_the_results": {"notes": ["Through its 4 P, Mg shares edges with 4 Mg, and corners with 12 Mg (Mg–P–Mg 94 to 180°).", "Another structure of this formula, one built by analogy with a form of Zn₃P₂, in space group P4_2/nmc, lies 25 meV per atom above the crystal.", "The relaxed crystal is itself among the listed phases, one from the Materials Project, and the Materials Project or the COD lists a sample in its space group.", "No moments survive from a start with parallel spins.", "The band gap is direct, at Γ."]}, "run_times": {"relaxation_and_ground_state": ["The learned potential PET-MAD, first guess at the structure, which DFT may not use (40 atoms): 15 s on 4 vCPUs (AMD EPYC).", "r²SCAN single point, 2 runs (40 atoms): 9 s (3×3×3 k-mesh, spin-polarised) and 9 s (4×4×4 k-mesh) on 16 vCPUs (AMD EPYC).", "r²SCAN relaxation (40 atoms, 3×3×3 k-mesh, 3 steps): 8 s on 16 vCPUs (AMD EPYC).", "r²SCAN single point with band energies, 2 runs (40 atoms, 3×3×3 k-mesh): 8 s (bands at 2 k-points) and 11 s (bands at 8 k-points) on 16 vCPUs (AMD EPYC).", "Together these used 13 vCPU-minutes."]}}